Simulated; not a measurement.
{"formula": "ZrNbGeC", "space_group": "P-3m1", "property": "orbital make-up of the electronic states", "method": {"name": "r²SCAN, with Löwdin's projections of the states", "program": "our DFT code", "known_error": "In our tests on 61 crystals, our DFT code and VASP agreed within 0.05 eV on a centre and 1 point on a share nine times in ten, but another choice of orbitals often changes a share by 10 to 60% of itself, and typically moves a centre by 0.1 eV, or by 0.3 for an early metal's d and 0.7 for a metal's p."}, "notes": ["Our DFT code projects the states on free atoms' orbitals, made orthogonal by Löwdin's method, and our own script averages over energy, so counts and shares are approximate.", "A shell's centre is the mean energy of the middle 80% of its filled states, over all its element's atoms, and its marks are the means around their 10% and 90% points. Its count includes its share of the bonds, so a formally empty shell has one too.", "Energies are from the Fermi level, and states are counted down to −17 eV. A shell may have gaps between its marks, so its centre is a mean and needn't be a level. Weight in a distant band can pull a mark far out, and the centre too.", "Densities of states are of both spins, and are converged to about 5%, except beside narrow peaks and in dips. Those at the Fermi level are averaged over about 0.1 eV, so beside a steep edge they take in its tail.", "The rest of the states lies in shells that aren't named, such as most elements' outer s, or in no orbital, as between the atoms. Most metals' empty p shells aren't projected on, so their neighbours' counts and shares take in part of that weight."], "structure": {"cell": {"a": 3.297, "c": 13.109}, "sites": [["Zr", "2d", "1/3", "2/3", 0.0985], ["Nb", "2d", "1/3", "2/3", 0.4129], ["Ge", "2d", "1/3", "2/3", 0.7389], ["C", "1a", 0, 0, 0], ["C", "1b", 0, 0, 0.5]], "relaxed_in": "r²SCAN", "starting_structure": "a calculated one from the Open Quantum Materials Database"}, "values": {"filled_shells": {"Zr 4d": {"electrons_per_atom": 3.0, "centre_eV": -2.87, "lower_mark_eV": null, "upper_mark_eV": -0.6}, "Nb 4d": {"electrons_per_atom": 4.1, "centre_eV": -3.18, "lower_mark_eV": null, "upper_mark_eV": -0.5}, "Ge 4s": {"electrons_per_atom": 1.4, "centre_eV": -8.72, "lower_mark_eV": -10.2, "upper_mark_eV": -5.4}, "Ge 4p": {"electrons_per_atom": 2.8, "centre_eV": -2.86, "lower_mark_eV": -5.9, "upper_mark_eV": -1.0}, "C 2p": {"electrons_per_atom": 3.2, "centre_eV": -3.86, "lower_mark_eV": -5.4, "upper_mark_eV": -2.4}}, "states_at_the_fermi_level_per_eV_per_atom": 0.36, "mean_states_per_eV_per_atom_in_ranges_from_the_fermi_level": {"−1.5 to 0 eV": 0.37, "−0.3 to 0 eV": 0.39, "0 to 0.3 eV": 0.34, "0 to 1.5 eV": 0.39}, "shares_at_the_fermi_level_percent": {"Nb 4d": 39, "Zr 4d": 30, "Ge 4p": 21, "C 2p": 5, "Ge 4s": 1, "the rest": 3}, "states_at_the_fermi_level_per_eV_per_atom_of_its_element": {"Zr 4d": 0.44, "Nb 4d": 0.57, "Ge 4s": 0.021, "Ge 4p": 0.3, "C 2p": 0.077}}, "ground_state": {"method": "r²SCAN", "program": "our DFT code", "energy_above_hull_meV_per_atom": 53, "magnetic_order": "none"}, "notes_on_the_results": {"notes": ["Part of Zr 4d lies far down, among the s bands, which pull its lower mark down to −8.0 eV, so that isn't given as a value.", "Part of Nb 4d lies far down, among the s bands, which pull its lower mark down to −8.0 eV, so that isn't given as a value.", "Within 1.5 eV of the Fermi level the density of states, per eV and atom and averaged over about 0.1 eV, is highest (0.51) at −0.70 eV. Within 1.5 eV of the Fermi level it is lowest (0.24) at −1.15 eV."]}, "run_times": {"this_property": ["Our DFT code, r²SCAN single point with density of states (8 atoms, 432 k-points, 2,645-point k-mesh for the density of states): 12 s on 16 vCPUs (AMD EPYC)."]}}